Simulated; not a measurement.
{"formula": "Ba4Zr3TiO12", "space_group": "I4mm", "property": "thermal expansion", "method": {"name": "harmonic phonons by finite displacements in r²SCAN", "program": "Our DFT code for the forces and phonopy 4.13 for the interpolation, with our own scripts for the force constants and sums", "known_error": "In our tests of r²SCAN, 11 of 136 crystals with a measured structure had an imaginary mode, and in 7 crystals whose lowest mode was at 20i to 73i cm⁻¹, VASP's lay within 9 cm⁻¹ of it."}, "notes": ["The remaining notes are on the crystal's structure and ground state.", "In a wide-gap oxide of Ti, V, Nb, Ta, Mo or W, the gap in r²SCAN is typically 0 to 15% below the measured edge of absorption, by our tests."], "caution": "Some of these results are doubtful; see the notes after them.", "structure": {"cell": {"a": 8.302, "c": 8.323}, "sites": [["Ba", "8c", 0.2495, 0.2495, 0], ["Zr", "2a", 0, 0, 0.2465], ["Zr", "4b", 0, 0.5, 0.2521], ["Ti", "2a", 0, 0, 0.7446], ["O", "2a", 0, 0, -0.0012], ["O", "2a", 0, 0, 0.5141], ["O", "4b", 0, 0.5, 0.0032], ["O", "8d", 0.2421, 0, 0.7533], ["O", "8d", 0.25, 0, 0.2558]], "relaxed_in": "r²SCAN", "starting_structure": "an ordered model of a disordered alloy, made by putting other elements into a structure from the Materials Project or the Crystallography Open Database and relaxing it with the learned potential PET-OMat"}, "values": {"mean_linear_expansion_at_300_K_1e-6_per_K": null}, "ground_state": {"method": "r²SCAN", "program": "our DFT code", "energy_above_hull_meV_per_atom": 10, "magnetic_order": "none"}, "notes_on_the_results": {"notes": ["No expansion was calculated, since the quasi-harmonic approximation needs every phonon to be real.", "There are imaginary modes at 3 of the 4 wavevectors that were calculated. The lowest calculated mode is 66i cm⁻¹ at Γ. It has 43% of its kinetic energy on O, 28% on Zr and 25% on Ti, and moves the atoms mostly perpendicular to c. Ti moves furthest. So the crystal would distort at 0 K, unless zero-point motion prevents it. Heat can make such a structure stable, which harmonic phonons can't show."]}, "run_times": {"this_property": ["Our DFT code, r²SCAN single point (20 atoms, 4×4×4 k-mesh): 20 s on 4 vCPUs (AMD EPYC).", "Our DFT code, r²SCAN single point, 91 runs: from 8 s (20 atoms, 4×4×4 k-mesh) to 25 s (40 atoms, 32 k-points) on 16 vCPUs (AMD EPYC), summing to 28 min.", "Our DFT code, r²SCAN DFPT permittivity and Born charges with their ground state (20 atoms, 32 k-points, further k-points of its own for the field's response): 20 s on 16 vCPUs (AMD EPYC).", "phonopy, phonon spectrum and thermal properties from given force constants (20 atoms): 7 s on 4 vCPUs (Intel Xeon).", "phonopy, phonon density of states from given force constants (20 atoms): 2 s on 4 vCPUs (AMD EPYC).", "Together these used 7.7 vCPU-hours."]}}